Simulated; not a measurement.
{"formula": "La8CoRh2", "space_group": "C2/m", "property": "plasma frequency and Fermi velocity", "method": {"name": "r²SCAN", "program": "The DFT code and BoltzTraP2 26.3.1", "known_error": "In our tests on 28 metals, its plasma frequencies missed the measured ones by 13% in the median and were mostly too high, most of all in the magnets Fe and FeSn, at 1.7 and 2.6 times the measured."}, "notes": ["BoltzTraP2 interpolated the bands from 10473 irreducible k-points. The sums over the Fermi surface are at 300 K, without spin–orbit coupling. The plasma frequency is Drude's, unscreened. All electrons are taken to have one mean free path λ, which isn't calculated. Correlations that make electrons heavier are left out.", "These are the figures of the magnetic order that is given, and can change much with that order.", "The remaining notes are on the crystal's structure and ground state.", "r²SCAN puts the magnetic metals Cr, Fe and Co too low in energy beside many of their compounds, so one that has been made can seem unstable, most of all where that element is among its competing phases."], "caution": "The crystal's structure or ground state is in some doubt; see the notes after the results.", "values": {"plasma_frequency_eV": 2.05, "rms_fermi_velocity_1e5_m_per_s": 2.39, "resistivity_times_mean_free_path_1e-16_ohm_m2": 30.3, "lowest_plasma_frequency_eV": 1.95, "highest_plasma_frequency_eV": 2.22, "resistivity_times_mean_free_path_along_best_axis_1e-16_ohm_m2": 27.0, "resistivity_times_mean_free_path_along_worst_axis_1e-16_ohm_m2": 32.5, "spin_polarisation_of_current_percent": -24}, "structure": {"cell": {"a": 19.444, "b": 3.927, "c": 9.099, "beta": 93.54}, "sites": [["La", "4i", 0.0987, 0, 0.5453], ["La", "4i", 0.154, 0, 0.969], ["La", "4i", 0.2763, 0, 0.6644], ["La", "4i", 0.4901, 0, 0.8068], ["Co", "2a", 0, 0, 0], ["Rh", "4i", 0.3327, 0, 0.2675]], "relaxed_in": "r²SCAN", "starting_structure": "a calculated one from the Alexandria database"}, "ground_state": {"method": "r²SCAN", "program": "dft", "energy_above_hull_meV_per_atom": 50, "magnetic_order": "ferromagnetic", "kind_of_order_is_decided_in_this_method": false}, "notes_on_the_results": {"notes": ["The plasma frequency is 2.22 eV along b, 1.98 at 7° from [101] and 1.95 at 29° from c, with a root mean square of 2.05.", "The resistivity times λ is 27.0 × 10⁻¹⁶ Ω m² along b, 32.0 at 19° from [101] and 32.5 at 21° from [10−1], with a harmonic mean of 30.3.", "The mean plasma frequency is 1.26 eV for the majority spin and 1.62 eV for the minority spin, which add in squares. In these sums the two spins have 0.36 and 0.53 states per eV and atom, with root-mean-square velocities of 2.30 and 2.44 × 10⁵ m/s. With one relaxation time, the current's spin polarisation is 24%, in favour of the minority spin.", "The remaining notes are on the crystal's structure and ground state.", "The magnetic order is undecided, since the lowest states are too close to rank with confidence. DFT often gives a metal weak moments that the real one lacks, so this one's may not be real."]}, "run_times": {"this_property": ["r²SCAN single point with band energies, 33 runs (11 atoms, 270 k-points, spin-polarised): from 89 s (bands at 69 k-points) to 3.4 min (bands at 625 k-points) on 16 vCPUs, summing to 82 min.", "BoltzTraP2, band interpolation and Boltzmann transport, 4 runs (11 atoms): from 5 s (17 bands, 69 irreducible k-points) to 9 s (18 bands, 1,278 irreducible k-points) on 4 vCPUs, summing to 26 s.", "BoltzTraP2, band interpolation and Boltzmann transport, 2 runs (11 atoms, 18 bands): 39 s (3,746 irreducible k-points) and 4.3 min (10,473 irreducible k-points) on 32 vCPUs (AMD EPYC).", "Together these used 24 vCPU-hours."]}}